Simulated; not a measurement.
{"formula": "BaMg8Zn4", "space_group": "I4/mmm", "property": "relaxed structure and formation energy", "method": {"name": "r²SCAN", "program": "dft", "known_error": "On alloys and other crystals with few anions or none in our tests, it missed measured formation enthalpies by 0.05 eV per atom and volumes by 1.5% on average. Its competing phases and elements may have used any of our builds. Put on one zero, their energies agreed within 0.13 meV per atom in nine of ten, but about one magnetic run in fifty ended in another state."}, "notes": ["A learned potential took the relaxation's first steps, and DFT finished it. No distortion of lower symmetry was looked for, except any that an order of spins or orbitals brings, so the crystal may be unstable against one.", "The hull is built from a list of measured and predicted phases of these elements, in the same method. Most of those were relaxed by a learned potential and then loosely by DFT, which in a few left the potential's cell as it was.", "The states at the Fermi level are averaged over about 0.1 eV.", "A label such as Mg1 counts that element's sites, in the structure's order.", "The formation energy is relative to bcc Ba, hcp Mg and hcp Zn.", "Our list of phases has no other structure of this formula, so none was compared."], "structure": {"cell": {"a": 10.011, "c": 5.53}, "sites": [["Ba", "2a", 0, 0, 0], ["Mg", "8i", 0.3521, 0, 0], ["Mg", "8j", 0.2786, 0.5, 0], ["Zn", "8f", 0.25, 0.25, 0.25]], "relaxed_in": "r²SCAN", "before_relaxation": {"source": "a calculated one from the Alexandria database", "space_group": "I4/mmm", "cell": {"a": 10.024, "c": 5.66}, "sites": [["Ba", "2a", 0, 0, 0], ["Mg", "8i", 0.3517, 0, 0], ["Mg", "8j", 0.2773, 0.5, 0], ["Zn", "8f", 0.25, 0.25, 0.25]]}}, "values": {"formation_energy_eV_per_atom": -0.111, "energy_above_hull_meV_per_atom": 27, "cohesive_energy_eV_per_atom": 1.77, "band_gap_eV": 0.0, "states_at_fermi_level_per_eV_per_atom": 0.37, "unenhanced_sommerfeld_coefficient_mJ_per_K2_per_mol_of_atoms": 0.88, "density_g_per_cm3": 3.55, "volume_Å3_per_atom": 21.32, "magnetic_order": "none", "dimensions_of_bonding": 3, "is_polar": false, "nearest_neighbours_Å": {"Zn–Zn": 2.77, "Mg–Zn": 2.87, "Mg–Mg": 2.96, "Ba–Mg": 3.52}, "neighbours": {"Ba": "12 Mg (4 at 3.52 and 8 at 3.54 Å) and 8 Zn at 3.80 Å", "Mg1": "9 Mg at 2.96 to 3.47 Å, 4 Zn at 3.04 Å and 1 Ba at 3.52 Å", "Mg2": "4 Zn at 2.87 Å, 6 Mg (2 at 3.06, 2 at 3.14 and 2 at 3.16 Å) and 2 Ba at 3.54 Å [distorted icosahedron]", "Zn": "2 Zn at 2.77 Å, 8 Mg (4 at 2.87 and 4 at 3.04 Å) and 2 Ba at 3.80 Å [icosahedron]"}, "lowest_mixture_of_other_formulas": [{"formula": "BaMg9Zn2", "space_group": "I4_1/amd", "share_of_atoms": 0.706, "formation_energy_eV_per_atom": -0.113, "structure_is_from": "Alexandria"}, {"formula": "BaMg4Zn9", "space_group": "I4/mcm", "share_of_atoms": 0.253, "formation_energy_eV_per_atom": -0.204, "structure_is_by_analogy": true}, {"formula": "MgZn2", "space_group": "P6_3/mmc", "share_of_atoms": 0.041, "formation_energy_eV_per_atom": -0.165, "structure_is_from": "the Materials Project"}], "energy_above_that_mixture_meV_per_atom": 27}, "notes_on_the_results": {"notes": ["The relaxed crystal is itself among the listed phases, one from Alexandria.", "No lower state came from starting with parallel spins."]}, "run_times": {"relaxation_and_ground_state": ["The learned potential PET-MAD, first guess at the structure, which DFT may not use (13 atoms): 15 s on 4 vCPUs (AMD EPYC).", "r²SCAN single point, 2 runs (13 atoms, spin-polarised): 8 s (32 k-points) and 11 s (160 k-points, light settings) on 4 vCPUs.", "r²SCAN single point, 3 runs (13 atoms): from 5 s (320 k-points) to 36 s (160 k-points, light settings) on 16 vCPUs, summing to 62 s.", "r²SCAN relaxation (13 atoms, 160 k-points, 4 steps): 27 s on 4 vCPUs (Intel Xeon Platinum 8375C).", "r²SCAN single point with band energies (13 atoms, 160 k-points, bands at 84 k-points): 29 s on 4 vCPUs (Intel Xeon Platinum 8259CL).", "Together these used 23 vCPU-minutes."]}}